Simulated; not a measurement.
{"formula": "HfSiTe4", "space_group": "Cmc2_1", "property": "one free layer's structure and bands, and the energy to peel it off the crystal", "method": {"name": "r²SCAN+rVV10, with HSE06 for the gap that is marked so", "program": "dft", "known_error": "In our tests its exfoliation energies lay within the wide scatter of measurements for three crystals and 35% under the one measurement for a fourth, the gaps of 11 monolayers were on average a fifth narrower than tunnelling spectra give on a substrate (which itself narrows them), and the ionisation energies of three dichalcogenides were within 0.15 eV of the usual values on a substrate, so that with the narrow gaps their affinities came out 0.4 to 0.6 eV too large, while wide-gap BN's ionisation energy was 1.5 eV too small. Those tests were all without HSE06."}, "notes": ["The layer's other figures leave out spin–orbit coupling.", "The shortest contact between the crystal's layers is Te–Te.", "The layer was relaxed with about 14 Å of vacuum between its images, keeping its symmetry, and wasn't tested for distortions or unstable vibrations. Its cell is converged to about 0.3% by its stress, with any steps made between relaxations in fixed cells.", "The space group and the ground state are the bulk crystal's, as are the sizes of the errors in the later notes, though their warnings about the method hold for the layer too.", "The remaining notes are on the crystal's structure and ground state.", "Without spin–orbit coupling, a narrow gap in r²SCAN+rVV10 of a compound of Sb, Te, Hg or Tl can be too wide as well as too narrow."], "caution": "Some of these results are doubtful; see the notes after them.", "values": {"exfoliation_energy_meV_per_Å2": 23.0, "exfoliation_energy_meV_per_atom": 83, "layer_band_gap_eV": 1.03, "layer_gap_is_direct": true, "layer_valence_top_at": "Γ", "layer_conduction_bottom_at": "Γ", "layer_band_gap_hse06_eV": 1.34, "layer_band_gap_with_spin_orbit_eV": 0.89, "layer_ionisation_energy_eV": 4.93, "layer_electron_affinity_eV": 3.9, "layer_magnetic_order": "none", "layer_thickness_between_outermost_nuclei_Å": 7.34, "layer_strain_when_freed_percent": {"least": -0.6, "greatest": -0.2}, "layer_spacing_in_the_crystal_Å": 8.03, "shortest_contact_between_layers_Å": 3.64}, "structure": {"free_layer": {"layer_group_in_its_standard_setting": "pm2_1n", "cell": {"a": 3.958, "b": 10.866, "gamma": 90.0}, "columns": ["element", "x", "y", "height_Å"], "atoms": [["Hf", 0.5, 0.5181, -1.53], ["Hf", 0.0, 0.0181, 1.53], ["Si", 0.0, 0.2064, -0.324], ["Si", 0.5, 0.7064, 0.324], ["Te", 0.0, 0.4817, -3.669], ["Te", 0.0, 0.7054, -2.415], ["Te", 0.5, 0.2373, -2.024], ["Te", 0.5, 0.9349, -0.456], ["Te", 0.0, 0.4349, 0.456], ["Te", 0.0, 0.7373, 2.024], ["Te", 0.5, 0.2054, 2.415], ["Te", 0.5, 0.9817, 3.669]], "relaxed_in": "r²SCAN+rVV10"}, "bulk_crystal": {"cell": {"a": 3.967, "b": 16.056, "c": 10.93}, "sites": [["Hf", "4a", 0, 0.1551, 0], ["Si", "4a", 0, 0.2691, 0.1898], ["Te", "4a", 0, 0.1258, 0.7224], ["Te", "4a", 0, 0.2206, 0.4184], ["Te", "4a", 0, 0.3976, 0.6871], ["Te", "4a", 0, 0.4793, 0.4669]], "relaxed_in": "r²SCAN+rVV10", "starting_structure": "a calculated one from the Alexandria database"}}, "ground_state": {"method": "r²SCAN+rVV10", "program": "dft", "energy_above_hull_meV_per_atom": 31, "magnetic_order": "none"}, "notes_on_the_results": {"notes": ["Where the edges lie is less sure than the gap, since other valleys may come close.", "In HSE06, by the DFT code, at the same positions and without spin–orbit coupling, the layer's gap is 1.34 eV, direct or nearly so. The crystal's gap in HSE06 is 0.85 eV.", "In the DFT code's r²SCAN+rVV10, the layer's gap is 0.89 eV with spin–orbit coupling and 1.03 eV without."]}, "run_times": {"this_property": ["r²SCAN+rVV10 single point, 8 runs (12 atoms): from 23 s (8 k-points, cell with vacuum) to 47 s (120 k-points) on 4 vCPUs (AMD EPYC), summing to 5.0 min.", "r²SCAN+rVV10 single point, 2 runs (12 atoms, 120 k-points): 16 to 20 s each on 16 vCPUs (AMD EPYC).", "r²SCAN+rVV10 relaxation in a fixed cell, 4 runs (12 atoms, 24 k-points, cell with vacuum): from 11 s (5 steps) to 21 s (7 steps) on 16 vCPUs (AMD EPYC), summing to 72 s.", "r²SCAN+rVV10 single point with band energies, 2 runs (12 atoms, bands at 32 k-points, cell with vacuum): 24 s (18 k-points) and 26 s (12 k-points) on 16 vCPUs (AMD EPYC).", "r²SCAN+rVV10 single point with band energies, 2 runs (12 atoms, cell with vacuum): 32 s (12 k-points, bands at 4 k-points) and 40 s (18 k-points, bands at 8 k-points) on 4 vCPUs (AMD EPYC).", "HSE06 single point with band energies (12 atoms, 6 k-points, bands at 2 k-points, cell with vacuum): 22 s on 32 vCPUs (AMD EPYC).", "HSE06 single point with band energies (12 atoms, 81 k-points, bands at 4 k-points): 85 s on 16 vCPUs (AMD EPYC).", "r²SCAN+rVV10+SOC single point with band energies, 2 runs (12 atoms, 8 k-points, cell with vacuum): 34 s (bands at 15 k-points) and 39 s (with a search for the band edges over many further k-points) on 16 vCPUs (AMD EPYC).", "Together these used 2.0 vCPU-hours."]}}